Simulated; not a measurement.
{"formula": "Al", "space_group": "P-62m", "property": "optical response and colour of a metal", "method": {"name": "r²SCAN", "program": "dft", "known_error": "In our tests on 21 metals, its reflectance near 633 nm missed the measured one by 4 percentage points in the median, but by 19 to 28 in copper, TiN and AuAl₂, and in an earlier test by 38 in VN."}, "notes": ["The spectrum is that of independent particles, without local fields or spin–orbit coupling. The free electrons' damping isn't calculated, but taken as 0.1 eV. The transitions between bands are smeared by 0.1 eV, and their lifetimes, which would smooth peaks and dips, are left out.", "A reflectance is a flat surface's at normal incidence, and the colour is that of its mirror reflection in daylight. They and ε are means over polarisations. The film is free-standing and has that mean ε, and the sunlight is AM1.5G. The sphere is far smaller than the wavelength, and a value for a range is a mean over photon energy.", "The lowest plasmon is taken as the first energy at which ε₁ rises through zero with an ε₂ under 2, or under 5 if that zero is sharp. The strongest peak of energy loss can lie far higher. Over 8 eV ε₁ often grazes zero, so the plasmon can be many eV wide, and another zero could have counted. Its energy hasn't been tested against measurement."], "caution": "The crystal's structure or ground state is in some doubt; see the notes after the results.", "structure": {"cell": {"a": 7.774, "c": 2.793}, "sites": [["Al", "1a", 0, 0, 0], ["Al", "2d", "1/3", "2/3", 0.5], ["Al", "3f", 0.3657, 0, 0], ["Al", "3g", 0.6979, 0, 0.5]], "relaxed_in": "r²SCAN", "starting_structure": "a calculated one from the Alexandria database"}, "values": {"unscreened_plasma_energy_of_free_electrons_eV": 10.07, "least_unscreened_plasma_energy_over_polarisations_eV": 9.66, "polarisation_of_plasmon_and_onset": "none, as they are those of the mean ε", "lowest_plasmon_eV": 15.9, "interband_onset_eV": null, "reflectance_percent": {"450 nm": 93, "550 nm": 93, "633 nm": 93, "650 nm": 93}, "permittivity_at_633_nm": {"ε1": -60, "ε2": 17}, "interband_ε2": {"0.5 eV": 323, "0.75 eV": 164, "1 eV": 99, "1.25 eV": 53, "1.5 eV": 32, "2 eV": 15, "3 eV": 4.6, "5 eV": 0.92}, "plasmonic_quality_−ε1/ε2_at_633_nm": 3.5, "colour_CIELAB": {"L*": 97, "a*": 0, "b*": 0, "C*": 0}, "sunlight_absorbed_by_an_opaque_piece_percent": 6, "daylight_through_a_10_nm_film_percent": 8, "width_of_hyperbolic_range_eV": 0.0, "absorption_of_a_small_sphere_in_water_um2_per_um3": {"400 to 700 nm": 1.8, "700 to 1350 nm": 0.45}, "mean_interband_ε2_from_800_to_2500_nm": 114}, "measured": ["Measured on Al (Fm-3m): plasma energy 14.8 eV.", "Measured on Al (Fm-3m): plasma energy 15.1 eV (Drude plasma energy)."], "ground_state": {"method": "r²SCAN", "program": "dft", "energy_above_hull_meV_per_atom": 67, "magnetic_order": "none"}, "notes_on_the_results": {"notes": ["The free electrons' plasma energy is 10.07 eV (10.3 across c and 9.7 along c). With the transitions between bands, the lowest plasmon lies at 15.90 eV, where the mean ε₁ rises through zero and ε₂, with the free electrons' part, is 0.04.", "The mean ε₂ of the transitions between bands is already over 1 at 0.3 eV, the lowest energy that is looked at, so no onset is given. A clear window, in which it stays under 1 just above the plasmon, is looked for only where the plasmon lies under 5 eV.", "The absorption of a small sphere of it in water has no strong, clear peak between 0.5 and 5 eV, but rises to 17 μm² per μm³ by 5 eV. The sphere's plasmon needs ε₁ near −3.5 and a small ε₂.", "The remaining notes are on the crystal's structure and ground state.", "Another structure of this formula, a measured one (COD 9012002) in space group Fm-3m, lies 65 meV per atom below the crystal."]}, "run_times": {"this_property": ["r²SCAN single point with independent-particle optics (9 atoms, 576 k-points, 62 bands, k·p interpolation between the k-points): 87 s on 4 vCPUs (AMD EPYC)."]}}